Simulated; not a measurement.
{"formula": "Au6Ga2Al", "space_group": "P-62m", "property": "plasma frequency and Fermi velocity", "method": {"name": "r²SCAN", "program": "The DFT code and BoltzTraP2 26.3.1", "known_error": "In our tests on 28 metals, its plasma frequencies missed the measured ones by 13% in the median and were mostly too high, most of all in the magnets Fe and FeSn, at 1.7 and 2.6 times the measured."}, "notes": ["BoltzTraP2 interpolated the bands from 1800 irreducible k-points. The sums over the Fermi surface are at 300 K, without spin–orbit coupling. The plasma frequency is Drude's, unscreened. All electrons are taken to have one mean free path λ, which isn't calculated. Correlations that make electrons heavier are left out."], "caution": "The crystal's structure or ground state is in some doubt; see the notes after the results.", "values": {"plasma_frequency_eV": 6.82, "rms_fermi_velocity_1e5_m_per_s": 10.5, "resistivity_times_mean_free_path_1e-16_ohm_m2": 11.8, "lowest_plasma_frequency_eV": 6.57, "highest_plasma_frequency_eV": 7.29, "resistivity_times_mean_free_path_along_best_axis_1e-16_ohm_m2": 10.8, "resistivity_times_mean_free_path_along_worst_axis_1e-16_ohm_m2": 12.4}, "structure": {"cell": {"a": 6.759, "c": 3.977}, "sites": [["Au", "3f", 0.2576, 0, 0], ["Au", "3g", 0.6027, 0, 0.5], ["Ga", "2c", "1/3", "2/3", 0], ["Al", "1b", 0, 0, 0.5]], "relaxed_in": "r²SCAN", "starting_structure": "a calculated one from the Alexandria database"}, "ground_state": {"method": "r²SCAN", "program": "dft", "energy_above_hull_meV_per_atom": 95, "magnetic_order": "none"}, "notes_on_the_results": {"notes": ["The plasma frequency is 6.57 eV in the ab plane and 7.29 along c, with a root mean square of 6.82. On their own k-mesh, these sums have 0.28 states per eV and atom at the Fermi level.", "The resistivity times λ is 12.4 × 10⁻¹⁶ Ω m² in the ab plane and 10.8 along c, with a harmonic mean of 11.8.", "The remaining notes are on the crystal's structure and ground state.", "Started from a learned potential's guess instead, DFT relaxes the crystal into another form, with space group P-62m and 16.94 Å³ per atom, which is 19 meV per atom lower, and which the energy above the hull doesn't count."]}, "run_times": {"this_property": ["r²SCAN single point with band energies, 2 runs (9 atoms, 360 k-points): 31 s (bands at 56 k-points) and 47 s (bands at 126 k-points) on 4 vCPUs (Intel Xeon).", "r²SCAN single point with band energies, 8 runs (9 atoms, 360 k-points): from 27 s (bands at 288 k-points) to 38 s (bands at 320 k-points) on 16 vCPUs (Intel Xeon), summing to 4.5 min.", "BoltzTraP2, band interpolation and Boltzmann transport, 5 runs (9 atoms): from 12 s (7 bands, 56 irreducible k-points) to 31 s (8 bands, 1,800 irreducible k-points) on 4 vCPUs (AMD EPYC), summing to 83 s.", "Together these used 82 vCPU-minutes."]}}